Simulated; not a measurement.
{"formula": "La2FeRu3", "space_group": "R-3m", "property": "plasma frequency and Fermi velocity", "method": {"name": "r²SCAN", "program": "The DFT code and BoltzTraP2 26.3.1", "known_error": "In our tests on 28 metals, its plasma frequencies missed the measured ones by 13% in the median and were mostly too high, most of all in the magnets Fe and FeSn, at 1.7 and 2.6 times the measured."}, "notes": ["BoltzTraP2 interpolated the bands from 1469 irreducible k-points. The sums over the Fermi surface are at 300 K, without spin–orbit coupling. The plasma frequency is Drude's, unscreened. All electrons are taken to have one mean free path λ, which isn't calculated. Correlations that make electrons heavier are left out.", "These are the figures of the magnetic order that is given, and can change much with that order.", "The remaining notes are on the crystal's structure and ground state.", "r²SCAN puts the magnetic metals Cr, Fe and Co too low in energy beside many of their compounds, so one that has been made can seem unstable, most of all where that element is among its competing phases.", "r²SCAN can give a metal moments that are too large, or that the real one lacks, and can choose the wrong order."], "structure": {"cell": {"a": 5.58, "c": 12.442}, "sites": [["La", "6c", 0, 0, 0.3727], ["Fe", "3a", 0, 0, 0], ["Ru", "9d", 0.5, 0, 0.5]], "relaxed_in": "r²SCAN", "starting_structure": "a guess, made by putting other elements into another crystal's structure, and relaxing or resizing it with learned potentials"}, "values": {"plasma_frequency_eV": 3.83, "rms_fermi_velocity_1e5_m_per_s": 3.4, "resistivity_times_mean_free_path_1e-16_ohm_m2": 12.7, "lowest_plasma_frequency_eV": 3.06, "highest_plasma_frequency_eV": 4.16, "resistivity_times_mean_free_path_along_best_axis_1e-16_ohm_m2": 11.1, "resistivity_times_mean_free_path_along_worst_axis_1e-16_ohm_m2": 17.5, "spin_polarisation_of_current_percent": -10}, "ground_state": {"method": "r²SCAN", "program": "dft", "energy_above_hull_meV_per_atom": 63, "magnetic_order": "ferromagnetic"}, "notes_on_the_results": {"notes": ["The plasma frequency is 4.16 eV in the ab plane and 3.06 along c, with a root mean square of 3.83.", "The resistivity times λ is 11.1 × 10⁻¹⁶ Ω m² in the ab plane and 17.5 along c, with a harmonic mean of 12.7.", "The mean plasma frequency is 2.56 eV for the majority spin and 2.84 eV for the minority spin, which add in squares. In these sums the two spins have 0.35 and 0.55 states per eV and atom, with root-mean-square velocities of 3.63 and 3.24 × 10⁵ m/s. With one relaxation time, the current's spin polarisation is 10%, in favour of the minority spin."]}, "run_times": {"this_property": ["r²SCAN single point with band energies, 8 runs (6 atoms, 784 k-points, spin-polarised): from 13 s (bands at 77 k-points) to 41 s (bands at 518 k-points) on 16 vCPUs, summing to 3.1 min.", "BoltzTraP2, band interpolation and Boltzmann transport, 4 runs (6 atoms): from 7 s (13 bands, 77 irreducible k-points) to 16 s (14 bands, 1,469 irreducible k-points) on 4 vCPUs (AMD EPYC), summing to 39 s.", "Together these used 52 vCPU-minutes."]}}